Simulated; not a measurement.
{"formula": "MgBi2", "space_group": "C2/m", "property": "Bader charges", "method": {"name": "r²SCAN+rVV10, with Bader's analysis of the density", "program": "our DFT code", "known_error": "In our tests on over 100 crystals, our DFT code's and VASP's mean charges of an element differed by 0.01 e in the median, and by about 0.3 e at most, in perchlorates, where our DFT code's match a calculation with all the electrons."}, "notes": ["Sites are numbered by element in the order of the structure's list, and are given only where an element's atoms differ by 0.05 e or more.", "A Bader charge is not an oxidation state: in a salt it's usually smaller, and in an alloy it also counts how the atoms share the space.", "Our own script averages the atoms' charges, and gives any maximum of the density on a bond between two like atoms of a non-metal or metalloid to those atoms.", "Electrons between the atoms, as in an electride, count as an atom's unless the density has a maximum there.", "The values leave out spin–orbit coupling."], "caution": "The crystal's structure or ground state is in some doubt; see the notes after the results.", "values": {"mean_charges_e": {"Mg": 1.48, "Bi": -0.74}, "charges_of_unlike_sites_e": {"Bi1": -0.47, "Bi2": -1.01}, "mean_basin_volumes_Å3": {"Mg": 8.0, "Bi": 38.9}}, "structure": {"cell": {"a": 11.635, "b": 3.388, "c": 9.862, "beta": 117.92}, "sites": [["Mg", "4i", 0.2116, 0, 0.1293], ["Bi", "4i", 0.1503, 0, 0.5685], ["Bi", "4i", 0.4819, 0, 0.154]], "relaxed_in": "r²SCAN+rVV10", "starting_structure": "a calculated one from the Materials Project"}, "ground_state": {"method": "r²SCAN+rVV10", "program": "our DFT code", "energy_above_hull_meV_per_atom": 125, "magnetic_order": "none"}, "notes_on_the_results": {"notes": ["The remaining notes are on the crystal's structure and ground state.", "Another structure of this formula, one from the Materials Project in space group C2/m too but with its atoms arranged differently, lies 14 meV per atom below the crystal."]}, "run_times": {"this_property": ["Our DFT code, r²SCAN+rVV10 single point with Bader charges (6 atoms, 525 k-points): 10 s on 16 vCPUs (AMD EPYC)."]}}